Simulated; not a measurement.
{"formula": "Ir3PtGa4", "space_group": "P4/mmm", "property": "orbital make-up of the electronic states", "method": {"name": "r²SCAN, with Löwdin's projections of the states", "program": "our DFT code", "known_error": "In our tests on 61 crystals, our DFT code and VASP agreed within 0.05 eV on a centre and 1 point on a share nine times in ten, but another choice of orbitals often changes a share by 10 to 60% of itself, and typically moves a centre by 0.1 eV, or by 0.3 for an early metal's d and 0.7 for a metal's p."}, "notes": ["Our DFT code projects the states on free atoms' orbitals, made orthogonal by Löwdin's method, and our own script averages over energy, so counts and shares are approximate.", "A shell's centre is the mean energy of the middle 80% of its filled states, over all its element's atoms, and its marks are the means around their 10% and 90% points. Its count includes its share of the bonds, so a formally empty shell has one too.", "Energies are from the Fermi level, and states are counted down to −12 eV, or −17 for Ga 4s and Ga 4p. A shell may have gaps between its marks, so its centre is a mean and needn't be a level. Weight in a distant band can pull a mark far out, and the centre too.", "Densities of states are of both spins, and are converged to about 5%, except beside narrow peaks and in dips. Those at the Fermi level are averaged over about 0.1 eV, so beside a steep edge they take in its tail.", "The rest of the states lies in shells that aren't named, such as most elements' outer s, or in no orbital, as between the atoms. Most metals' empty p shells aren't projected on, so their neighbours' counts and shares take in part of that weight.", "These states are calculated without spin–orbit coupling, which would split Ir 5d and Pt 5d."], "values": {"filled_shells": {"Ir 5d": {"electrons_per_atom": 8.1, "centre_eV": -3.26, "lower_mark_eV": -6.2, "upper_mark_eV": -1.3}, "Pt 5d": {"electrons_per_atom": 9.0, "centre_eV": -4.03, "lower_mark_eV": -6.4, "upper_mark_eV": -2.0}, "Ga 4s": {"electrons_per_atom": 1.0, "centre_eV": -8.39, "lower_mark_eV": -11.1, "upper_mark_eV": -4.0}, "Ga 4p": {"electrons_per_atom": 2.1, "centre_eV": -5.31, "lower_mark_eV": -9.6, "upper_mark_eV": -1.7}}, "states_at_the_fermi_level_per_eV_per_atom": 0.22, "mean_states_per_eV_per_atom_in_ranges_from_the_fermi_level": {"−1.5 to 0 eV": 0.42, "−0.3 to 0 eV": 0.2, "0 to 0.3 eV": 0.22, "0 to 1.5 eV": 0.34}, "shares_at_the_fermi_level_percent": {"Ir 5d": 38, "Ga 4p": 24, "Ga 4s": 18, "Pt 5d": 9, "the rest": 10}, "states_at_the_fermi_level_per_eV_per_atom_of_its_element": {"Ir 5d": 0.22, "Pt 5d": 0.16, "Ga 4s": 0.078, "Ga 4p": 0.1}}, "structure": {"cell": {"a": 2.904, "c": 13.415}, "sites": [["Ir", "1a", 0, 0, 0], ["Ir", "2g", 0, 0, 0.245], ["Pt", "1b", 0, 0, 0.5], ["Ga", "2h", 0.5, 0.5, 0.1218], ["Ga", "2h", 0.5, 0.5, 0.3659]], "relaxed_in": "r²SCAN", "starting_structure": "a calculated one from the Alexandria database"}, "ground_state": {"method": "r²SCAN", "program": "our DFT code", "energy_above_hull_meV_per_atom": 49, "magnetic_order": "none"}, "notes_on_the_results": {"notes": ["Within 1.5 eV of the Fermi level the density of states, per eV and atom and averaged over about 0.1 eV, is highest (0.89) at the lower end of that range. Within 1.5 eV of the Fermi level it is lowest (0.20) at −0.20 eV."]}, "run_times": {"this_property": ["Our DFT code, r²SCAN single point with density of states (8 atoms, 432 k-points, 2,645-point k-mesh for the density of states): 13 s on 16 vCPUs (AMD EPYC)."]}}